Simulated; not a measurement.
{"material": "amorphous SiO₂/largely crystalline HfO₂ with an oxide layer of 75% Rb and 25% Nb", "family": "dipole layers between amorphous silica and largely crystalline hafnia", "design": {"dopant": "Nb", "codopant": "Rb", "share": 75}, "added_cations_1e14_per_cm2": {"Nb": 1.81, "Rb": 5.44}, "method": "Learned potentials made this structure. NEP89 quenched the two films, and PET-MAD relaxed them, and then, with every mass set to 25 u, melted the middle of the stack at 5000 K, held it at 3200 K for 4.5 ps, cooled it to 1400 K in 9 ps and then to 100 K, and relaxed it. r²SCAN at 500 eV (PAW, Γ point, dipole correction) then relaxed it for up to 12 steps, towards 0.12 eV/Å. Atoms tagged 0 stayed where the potentials put them, and those tagged 2 moved as one body. The undoped stacks' and crystalline oxides' values were calculated beforehand in the DFT code, with the same PAW files. A threshold shift is the vacuum step of a blank, which is the same stack with a layer of HfO₂, less this stack's.", "check_against_measurements": "This method missed its check: for six elements, differences between mean shifts were 0.32 V off, where 0.25 was allowed and predicting no change gives 0.44. That supports a large change's direction, and not its size. The other quantities are unchecked. No measured shift was compared for Nb. No measured shift was compared for Rb.", "limits": "There is no silicon channel, gate metal or fixed charge, and the layer was put at the interface by hand. The potentials have no explicit long-range electrostatics. PET-MAD's energies favour large dipoles more than r²SCAN's do, so it probably exaggerates differences between layers. The slab's free faces can set its gap. The melt's height is fixed by an assumed volume for each oxide, which the added thickness mostly repeats.", "note": "This is one small glass. Its step scatters from glass to glass by 0.6 to 1.2 V, depending on the layer, so only the mean of many is a prediction. A state's shares are as the DFT code divides it among the atoms, and another division would give other shares.", "zero_of_the_shifts": "The blank only adds HfO₂ to HfO₂, which should shift nothing, yet its vacuum step lies 0.26 ± 0.05 V from that of the stack with no layer, for an unknown cause. So the zero of these shifts is unsure by about that much, and those from the blank were mostly more negative than the measured ones.", "threshold_shift_of_all_cells_V": {"mean": -1.664, "standard_error": 0.115, "cells": 126, "mean_from_the_stack_with_no_layer": -1.396}, "r2SCAN": {"vacuum_step_hafnia_less_silica_eV": 0.765, "slab_gap_eV": 3.526, "highest_filled_state_shares": {"O": 0.95, "Si": 0.0, "Hf": 0.04, "Rb": 0.0, "Nb": 0.0}, "lowest_empty_state_shares": {"O": 0.65, "Si": 0.31, "Hf": 0.0, "Rb": 0.03, "Nb": 0.0}, "threshold_shift_V": -2.182, "largest_force_left_eV_per_angstrom": 0.359, "dopants": {"Nb": {"effective_coordination_number": 4.73, "oxygen_bond_angstrom": 1.931, "share_of_its_oxygens_on_Si": 0.36, "share_of_its_oxygens_on_Hf": 0.55}, "Rb": {"effective_coordination_number": 6.57, "oxygen_bond_angstrom": 3.018, "share_of_its_oxygens_on_Si": 0.61, "share_of_its_oxygens_on_Hf": 0.35}}, "Si_O_Si_bridges": 46, "oxygens_on_one_Si": 5, "O_O_bonds": 0}, "structure_from_the_learned_potentials": {"cell_angstrom": [10.5, 10.5, 30.0], "elements": "O O O O O O Si O O O O O Si Si O O Si O O Si O O Si Si O O O Si O Si Si O O O O O Si O O O Si O O Si Si Si O Si Si Si Si Si O O Si Si O O O O O Si O O Si O O O O O O O Hf O Hf Hf O Hf Hf Hf O Hf O O O O O O O Hf Hf O Hf Hf O O O O Hf O O O Hf O O O O Hf O O O O O Hf O O O Hf Hf Hf O Hf O O O Hf Hf O O O O O O O O O O Hf Hf O O O Hf O Rb O O Rb Rb Rb Rb O O O O Nb Rb O Nb O", "tags": "1101110100001111010000111111010101100110101000101111100111111001100000012111212122221221212121112122112121121112211121111222212211221222212111221111111111111111", "positions_angstrom": [[8.404, 4.743, 11.047], [1.201, 0.861, 15.012], [5.738, 10.232, 6.529], [3.141, 6.2, 13.938], [2.209, 5.538, 11.477], [4.342, 1.284, 10.987], [6.43, 6.566, 7.757], [3.791, 8.825, 12.562], [1.25, 0.537, 7.642], [0.655, 1.933, 5.522], [3.642, 8.702, 6.967], [6.142, 5.999, 9.279], [5.843, 3.82, 12.565], [5.201, 6.999, 10.225], [10.054, 1.259, 9.324], [5.662, 10.463, 12.694], [0.728, 7.141, 8.158], [2.206, 1.82, 9.714], [9.621, 7.134, 5.612], [8.644, 1.46, 8.496], [10.139, 5.967, 7.916], [3.02, 0.403, 5.849], [3.499, 5.652, 12.512], [9.645, 2.555, 13.121], [8.497, 6.655, 13.607], [8.723, 2.276, 11.776], [2.69, 9.792, 10.388], [0.975, 6.572, 11.276], [0.461, 9.756, 5.416], [5.397, 8.91, 12.281], [0.999, 1.764, 8.679], [4.69, 6.362, 11.591], [2.16, 6.698, 7.506], [0.832, 7.169, 9.762], [6.244, 3.338, 11.069], [4.944, 6.432, 7.043], [1.363, 0.512, 6.026], [7.853, 2.591, 9.315], [9.098, 0.315, 16.825], [7.773, 0.113, 8.27], [3.367, 0.676, 9.844], [8.379, 9.39, 6.1], [7.0, 4.749, 13.159], [7.14, 9.61, 7.157], [4.124, 10.233, 6.907], [3.674, 7.267, 7.678], [5.704, 2.348, 13.319], [10.28, 2.947, 6.507], [2.37, 9.208, 11.88], [7.793, 8.026, 14.066], [1.711, 1.171, 13.52], [7.836, 3.255, 10.783], [10.128, 6.099, 11.962], [0.056, 8.493, 7.563], [9.87, 8.713, 6.11], [4.714, 1.286, 12.572], [0.768, 2.322, 12.85], [1.481, 10.34, 12.615], [4.268, 4.207, 12.679], [6.88, 6.806, 19.309], [9.474, 4.141, 13.509], [9.252, 5.818, 6.559], [8.962, 2.128, 7.045], [5.81, 8.455, 10.753], [8.691, 5.316, 12.605], [9.746, 4.379, 5.916], [3.961, 7.389, 9.273], [6.796, 8.162, 7.82], [7.65, 5.815, 6.965], [4.055, 0.388, 8.4], [0.745, 3.134, 7.822], [3.335, 1.394, 13.45], [5.217, 6.581, 23.053], [8.793, 6.888, 20.903], [5.101, 0.197, 18.958], [8.748, 5.638, 19.202], [5.216, 2.697, 24.527], [7.172, 8.351, 20.547], [3.466, 3.993, 24.157], [1.727, 0.3, 19.376], [1.717, 2.698, 24.529], [6.968, 9.244, 24.154], [10.467, 0.214, 22.768], [6.966, 2.744, 22.572], [5.006, 6.772, 20.932], [5.219, 7.949, 24.524], [5.216, 10.39, 24.579], [1.747, 9.373, 20.841], [3.465, 2.742, 22.572], [1.693, 5.544, 19.361], [3.467, 9.244, 24.154], [7.775, 9.01, 18.621], [6.964, 3.993, 24.156], [10.413, 2.99, 20.411], [5.364, 9.307, 20.397], [1.745, 1.587, 20.921], [3.467, 0.216, 22.765], [7.269, 8.13, 15.574], [8.715, 6.58, 23.054], [10.47, 7.994, 22.568], [8.833, 9.5, 20.771], [6.972, 1.312, 18.844], [10.467, 9.241, 24.156], [0.128, 9.609, 18.901], [3.468, 5.466, 22.767], [1.705, 4.078, 20.717], [5.215, 4.053, 20.636], [1.716, 6.58, 23.052], [8.684, 4.1, 20.615], [8.728, 1.596, 20.792], [6.933, 4.301, 18.785], [8.717, 7.948, 24.525], [8.716, 10.39, 24.583], [6.948, 2.881, 20.321], [3.42, 4.362, 18.808], [3.304, 6.843, 18.94], [10.468, 2.741, 22.574], [8.885, 0.266, 19.065], [0.025, 8.251, 20.458], [3.508, 2.93, 20.39], [5.601, 9.49, 17.436], [5.218, 1.33, 23.054], [3.468, 7.993, 22.57], [1.716, 5.139, 24.58], [5.216, 5.14, 24.581], [5.139, 5.574, 19.245], [1.717, 1.33, 23.056], [8.718, 2.699, 24.529], [10.464, 4.381, 18.796], [3.287, 9.576, 18.874], [8.713, 5.139, 24.582], [6.965, 5.466, 22.767], [1.73, 6.834, 20.952], [6.97, 7.994, 22.569], [1.716, 7.948, 24.523], [6.969, 0.218, 22.766], [1.718, 10.389, 24.582], [3.467, 8.193, 20.433], [10.466, 3.994, 24.158], [0.415, 8.865, 15.735], [5.2, 1.551, 20.832], [8.329, 6.397, 17.303], [8.719, 1.331, 23.057], [10.464, 5.466, 22.768], [9.276, 9.496, 11.079], [5.439, 6.494, 17.286], [9.183, 1.568, 14.286], [0.517, 6.294, 14.914], [6.604, 0.529, 15.391], [8.944, 3.278, 16.59], [3.289, 8.288, 16.318], [8.779, 9.324, 13.937], [0.036, 1.618, 18.908], [3.457, 1.558, 18.843], [0.062, 6.833, 19.012], [6.9, 7.676, 17.381], [4.375, 4.41, 15.725], [1.382, 7.968, 12.019], [9.991, 10.3, 15.304], [6.402, 8.114, 13.226]]}, "structure_after_r2SCAN": {"cell_angstrom": [10.5, 10.5, 30.0], "elements": "O O O O O O Si O O O O O Si Si O O Si O O Si O O Si Si O O O Si O Si Si O O O O O Si O O O Si O O Si Si Si O Si Si Si Si Si O O Si Si O O O O O Si O O Si O O O O O O O Hf O Hf Hf O Hf Hf Hf O Hf O O O O O O O Hf Hf O Hf Hf O O O O Hf O O O Hf O O O O Hf O O O O O Hf O O O Hf Hf Hf O Hf O O O Hf Hf O O O O O O O O O O Hf Hf O O O Hf O Rb O O Rb Rb Rb Rb O O O O Nb Rb O Nb O", "tags": "1101110100001111010000111111010101100110101000101111100111111001100000012111212122221221212121112122112121121112211121111222212211221222212111221111111111111111", "positions_angstrom": [[8.396, 4.706, 10.916], [1.208, 0.892, 14.982], [5.738, 10.232, 6.529], [3.082, 6.034, 13.888], [2.332, 5.52, 11.322], [4.362, 1.263, 10.976], [6.43, 6.566, 7.757], [3.758, 8.774, 12.588], [1.25, 0.537, 7.642], [0.655, 1.933, 5.522], [3.642, 8.702, 6.967], [6.142, 5.999, 9.279], [5.884, 3.76, 12.563], [5.202, 6.984, 10.244], [10.053, 1.261, 9.313], [5.653, 10.417, 12.685], [0.728, 7.141, 8.158], [2.208, 1.8, 9.708], [9.621, 7.134, 5.612], [8.644, 1.46, 8.496], [10.139, 5.967, 7.916], [3.02, 0.403, 5.849], [3.519, 5.56, 12.464], [9.678, 2.495, 13.035], [8.466, 6.747, 13.052], [8.762, 2.24, 11.681], [2.693, 9.776, 10.411], [1.047, 6.498, 11.232], [0.461, 9.756, 5.416], [5.369, 8.855, 12.351], [0.999, 1.764, 8.679], [4.731, 6.334, 11.614], [2.16, 6.698, 7.506], [0.839, 7.182, 9.749], [6.257, 3.251, 11.067], [4.944, 6.432, 7.043], [1.363, 0.512, 6.026], [7.811, 2.582, 9.257], [9.214, -0.078, 16.7], [7.773, 0.113, 8.27], [3.371, 0.656, 9.858], [8.379, 9.39, 6.1], [7.046, 4.704, 13.09], [7.14, 9.61, 7.157], [4.124, 10.233, 6.907], [3.674, 7.267, 7.678], [5.728, 2.298, 13.34], [10.28, 2.947, 6.507], [2.347, 9.16, 11.896], [7.794, 7.884, 13.961], [1.715, 1.15, 13.489], [7.833, 3.212, 10.734], [10.278, 5.835, 11.86], [0.056, 8.493, 7.563], [9.87, 8.713, 6.11], [4.736, 1.254, 12.566], [0.807, 2.298, 12.764], [1.448, 10.289, 12.625], [4.3, 4.124, 12.602], [7.041, 6.161, 19.149], [9.456, 4.067, 13.438], [9.252, 5.818, 6.559], [8.962, 2.128, 7.045], [5.837, 8.409, 10.828], [8.754, 5.242, 12.452], [9.746, 4.379, 5.916], [3.961, 7.389, 9.273], [6.796, 8.162, 7.82], [7.65, 5.815, 6.965], [4.055, 0.388, 8.4], [0.745, 3.134, 7.822], [3.341, 1.356, 13.417], [5.422, 5.854, 22.902], [8.993, 6.202, 20.738], [5.305, -0.506, 18.878], [8.941, 4.956, 19.069], [5.421, 1.97, 24.376], [7.412, 7.68, 20.421], [3.671, 3.266, 24.006], [1.933, -0.407, 19.23], [1.922, 1.97, 24.378], [7.173, 8.517, 24.003], [10.672, -0.513, 22.617], [7.171, 2.016, 22.421], [5.178, 6.028, 20.772], [5.424, 7.222, 24.374], [5.421, 9.662, 24.428], [1.948, 8.663, 20.675], [3.67, 2.015, 22.421], [1.896, 4.836, 19.226], [3.672, 8.516, 24.003], [8.016, 8.333, 18.49], [7.169, 3.266, 24.006], [10.614, 2.299, 20.276], [5.577, 8.582, 20.271], [1.972, 0.874, 20.769], [3.672, -0.512, 22.614], [7.684, 7.477, 15.492], [8.92, 5.852, 22.904], [10.675, 7.266, 22.417], [9.062, 8.822, 20.646], [7.15, 0.624, 18.699], [10.672, 8.514, 24.005], [0.323, 8.918, 18.728], [3.673, 4.738, 22.616], [1.91, 3.37, 20.573], [5.411, 3.334, 20.482], [1.921, 5.852, 22.901], [8.874, 3.404, 20.478], [8.919, 0.9, 20.641], [7.13, 3.626, 18.66], [8.922, 7.221, 24.374], [8.921, 9.663, 24.433], [7.149, 2.183, 20.188], [3.616, 3.649, 18.658], [3.492, 6.14, 18.761], [10.673, 2.014, 22.424], [9.096, -0.395, 18.938], [0.234, 7.559, 20.302], [3.702, 2.217, 20.245], [5.838, 8.738, 17.296], [5.423, 0.603, 22.903], [3.673, 7.265, 22.419], [1.921, 4.412, 24.429], [5.421, 4.412, 24.43], [5.345, 4.859, 19.094], [1.922, 0.602, 22.905], [8.923, 1.971, 24.378], [10.65, 3.695, 18.664], [3.518, 8.87, 18.741], [8.918, 4.412, 24.432], [7.17, 4.738, 22.616], [1.935, 6.125, 20.798], [7.175, 7.266, 22.418], [1.921, 7.22, 24.372], [7.174, -0.51, 22.615], [1.923, 9.661, 24.431], [3.672, 7.464, 20.283], [10.671, 3.266, 24.007], [0.618, 8.757, 15.324], [5.398, 0.817, 20.678], [8.534, 5.7, 17.195], [8.924, 0.603, 22.906], [10.669, 4.738, 22.618], [9.303, 9.447, 11.118], [5.647, 5.804, 17.104], [9.24, 1.424, 14.136], [0.128, 6.16, 15.34], [6.618, 0.198, 15.47], [8.847, 2.909, 16.448], [3.451, 7.746, 16.136], [8.668, 9.258, 13.889], [0.256, 0.924, 18.798], [3.686, 0.846, 18.691], [0.282, 6.153, 18.839], [7.056, 7.035, 17.257], [4.053, 3.951, 15.626], [1.376, 7.904, 12.002], [10.067, 10.154, 15.117], [6.25, 8.104, 13.453]]}, "run_times": ["melt and quench of 2 cells with the learned potential PET-MAD, 64 runs (160 atoms): 2,134 to 6,205 s each on 4 vCPUs (AMD EPYC, Intel Xeon).", "r²SCAN relaxation, 126 runs (160 atoms): 122 to 906 s each on 16 vCPUs (AMD EPYC, Intel Xeon).", "HSE06 single point, 4 runs (160 atoms): 405 to 897 s each on 16 vCPUs (AMD EPYC, Intel Xeon)."]}